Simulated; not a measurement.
{"formula": "Ca2In2S5", "space_group": "P-3m1", "property": "Seebeck coefficient against doping and temperature", "of": {"carriers": "electrons"}, "method": {"name": "Boltzmann equation at a constant relaxation time, on HSE06's bands with spin–orbit coupling, as our own script fitted them to its levels and r²SCAN's", "program": "The DFT code and BoltzTraP2 26.3.1", "known_error": "In our only tests with gaps over 1 eV in r²SCAN, on three oxides and TiCoSb, whose gaps reach 2.2 eV, it fell short of all 14 measured coefficients, typically by a third. Our checks add no k-points between the lines that a note describes, so a value can occasionally be off by several times what they show, above all where many bands cross near an edge, as in a supercell."}, "notes": ["Each mass is that of one parabolic band with as many electrons and the same conductivity or Seebeck coefficient.", "The values without an axis are for grains of all orientations side by side.", "While one sign of carrier conducts, the coefficient depends on how the relaxation time changes with energy, and not on its length. The second set of values has scattering in proportion to the density of states, which in doped crystals missed measurements by more, nearly always falling short, and sometimes had the wrong sign.", "The highest power factor is sought among the dopings of 10¹⁷ to 10²¹ per cm³ that give the coefficient the carriers' own sign, and leave the Fermi level within 0.5 eV of the gap.", "Doping only moves the Fermi level in the static crystal's bands, which is crude at 10²¹ per cm³. Phonon drag and polarons are left out, and whether the crystal can be so doped or so heated isn't calculated.", "The remaining notes are on the crystal's structure and ground state.", "The gap in r²SCAN+rVV10 is typically 20 to 30% too narrow, by our tests."], "caution": "Some of these results are doubtful; see the notes after them.", "values": {"net_doping_per_cm3": [1e+18, 1e+19, 1e+20, 1e+21], "seebeck_coefficient_microvolt_per_K": {"300 K": [-319, -142, -37, null], "600 K": [-413, -223, -71, null], "900 K": [-466, -271, -100, null]}, "seebeck_coefficient_with_scattering_by_density_of_states_microvolt_per_K": {"300 K": [-266, -95, -30, null], "600 K": [-356, -169, -53, null], "900 K": [-413, -222, -74, null]}, "seebeck_coefficient_by_axis_microvolt_per_K": {"a": {"300 K": [-322, -146, -40, null], "600 K": [-420, -230, -75, null], "900 K": [-473, -279, -104, null]}, "c": {"300 K": [-303, -121, 7, null], "600 K": [-372, -177, -5, null], "900 K": [-408, -210, -23, null]}}, "conductivity_over_relaxation_time_1e18_per_ohm_m_s": {"300 K": [0.11, 1.1, 8.1, null], "600 K": [0.1, 0.97, 7.9, null], "900 K": [0.092, 0.9, 7.6, null]}, "conductivity_over_relaxation_time_by_axis_1e18_per_ohm_m_s": {"a": {"300 K": [0.14, 1.3, 11, null], "600 K": [0.13, 1.3, 11, null], "900 K": [0.12, 1.2, 11, null]}, "c": {"300 K": [0.062, 0.55, 1.5, null], "600 K": [0.045, 0.4, 1.4, null], "900 K": [0.032, 0.3, 1.3, null]}}, "undoped_seebeck_coefficient_microvolt_per_K": {"900 K": -636}, "undoped_seebeck_coefficient_with_scattering_by_density_of_states_microvolt_per_K": {"900 K": -918}, "undoped_seebeck_coefficient_by_axis_microvolt_per_K": {"a": {"900 K": -602}, "c": {"900 K": -943}}, "undoped_conductivity_over_relaxation_time_1e18_per_ohm_m_s": {"900 K": 0.0002}, "undoped_conductivity_over_relaxation_time_by_axis_1e18_per_ohm_m_s": {"a": {"900 K": 0.00027}, "c": {"900 K": 5.9e-05}}, "undoped_carriers_of_each_sign_per_cm3": {"900 K": 1800000000000000.0}, "fermi_level_above_the_conduction_band_bottom_eV": {"300 K": [-0.03, 0.05, 0.25, null], "600 K": [-0.12, 0.02, 0.25, null], "900 K": [-0.23, -0.04, 0.23, null]}, "conductivity_mass_in_electron_masses": {"300 K": [0.25, 0.26, 0.35, null], "600 K": [0.28, 0.29, 0.36, null], "900 K": [0.31, 0.31, 0.37, null]}, "seebeck_mass_in_electron_masses": {"300 K": [0.25, 0.26, 0.27, null], "600 K": [0.27, 0.27, 0.26, null], "900 K": [0.27, 0.27, 0.26, null]}, "highest_power_factor_over_relaxation_time_1e10_W_per_m_K2_s": {"300 K": 2.2, "600 K": 5.6, "900 K": 8.9}, "doping_at_that_power_factor_per_cm3": {"300 K": 1e+19, "600 K": 3e+19, "900 K": 4e+19}, "seebeck_coefficient_at_that_power_factor_microvolt_per_K": {"300 K": -128, "600 K": -145, "900 K": -158}, "gap_of_these_bands_eV": 1.64}, "structure": {"cell": {"a": 4.014, "c": 16.074}, "sites": [["Ca", "2d", "1/3", "2/3", 0.1024], ["In", "2d", "1/3", "2/3", 0.6567], ["S", "1a", 0, 0, 0], ["S", "2d", "1/3", "2/3", 0.4081], ["S", "2d", "1/3", "2/3", 0.8041]], "relaxed_in": "r²SCAN+rVV10", "starting_structure": "a calculated one, made by putting other elements into a structure from the Materials Project or the Crystallography Open Database and relaxing it with the learned potential PET-OMat"}, "ground_state": {"method": "r²SCAN+rVV10", "program": "dft", "energy_above_hull_meV_per_atom": 40, "magnetic_order": "none"}, "notes_on_the_results": {"notes": ["The bands are r²SCAN's, corrected by a fit to HSE06's own levels at 37 k-points. Near the edges the fit misses a point that is left out of it by about 1 meV, on average.", "The bands have a gap of 1.64 eV, against a gap of 1.11 eV in r²SCAN with spin–orbit coupling.", "The sums count the calculated bands' states within 1.2 eV of the band edges, with BoltzTraP2's limit on the Fermi function's argument (fd._FD_XMAX) set to 60. For the second set, our script finds the mean squared velocity at each energy in bins of 0.005 meV, on up to eight randomly shifted k-meshes.", "BoltzTraP2 interpolated the bands from 385 k-points that symmetry leaves distinct, and misses further points near the edges by about 1 meV. The crystal's lattice planes lie up to 16.1 Å apart, so each k-point near a band edge was put on a line of 16 across the zone, at right angles to those planes. As a check, the sums were repeated with lines of half as many, and with a Fourier series that is smoother from one line to the next, each time with other random shifts. That changes the given tables of Seebeck coefficients and conductivities by 1% or less, with a coefficient's size taken as at least 86 μV/K and at most 500.", "The undoped values hang on the gap, and the coefficient above all on the assumption that electrons and holes have the same relaxation time. At 900 K they hold only for a perfect crystal, since a real one's defects can outnumber so few carriers. At 300 and 600 K so few carriers cross the gap that they aren't given.", "A null Seebeck coefficient at one doping is where the Fermi level would lie over 0.5 eV beyond the gap, which wasn't calculated."]}, "run_times": {"this_property": ["r²SCAN single point, 2 runs (9 atoms): 8 s (72 k-points) and 8 s (225 k-points) on 4 vCPUs (AMD EPYC).", "r²SCAN single point with band energies, 2 runs (9 atoms, 72 k-points): 7 s (bands at 4 k-points) and 17 s (bands at 59 k-points) on 4 vCPUs (AMD EPYC).", "r²SCAN+SOC single point with band energies, 4 runs (9 atoms, 72 k-points): from 9 s (bands at 7 k-points) to 16 s (bands at 32 k-points) on 16 vCPUs (Intel Xeon), summing to 47 s.", "Gaussian-process model of a hybrid's correction to the bands, 3 runs: 1 to 2 s each on 4 vCPUs (AMD EPYC), summing to 4 s.", "HSE06+SOC single point with band energies, 2 runs (9 atoms, 36 k-points, light settings): 1.9 min (bands at 12 k-points) and 2.2 min (bands at 18 k-points) on 16 vCPUs (Intel Xeon).", "r²SCAN+SOC single point with band energies, 2 runs (9 atoms, 72 k-points): 1.9 min (bands at 165 k-points) and 1.9 min (bands at 166 k-points) on 16 vCPUs (Intel Xeon).", "BoltzTraP2, band interpolation and Boltzmann transport, 3 runs (9 atoms, 9 bands): from 20 s (201 irreducible k-points) to 34 s (385 irreducible k-points) on 4 vCPUs (AMD EPYC), summing to 85 s.", "Together these used 2.5 vCPU-hours."]}}